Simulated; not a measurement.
{"formula": "Cs3Pb2MgF9", "space_group": "P-3m1", "property": "electric field gradients and quadrupole couplings", "method": {"name": "r²SCAN", "program": "dft", "known_error": "In our tests on 74 crystals, 83 quadrupole couplings of various elements lay typically 10% from the measured ones, and within 25% four times in five, though small ones can be far off."}, "notes": ["The gradients are for atoms at rest. Vzz is the tensor's principal value of largest size. A coupling is the size of eQVzz/h, for the isotope's tabulated quadrupole moment Q (Stone, IAEA, INDC(NDS)-0833, 2021). A site's number counts its element's sites in the structure's order.", "Spin–orbit coupling is left out, which can move the gradients at and beside Pb. In our tests it moved some heavy elements' by next to nothing, and Bi's in Bi₂Se₃ by over half.", "We haven't compared a gradient at Pb with measurement, so the known error doesn't cover it.", "The remaining notes are on the crystal's structure and ground state.", "Without spin–orbit coupling, the gap in r²SCAN of a halide of Tl or Pb is typically about 10% too narrow.", "With spin–orbit coupling a gap in r²SCAN is usually too narrow, so it needn't be nearer the real one than the gap without."], "values": {"sites": {"Cs1": {"Vzz_1e21_V_per_m2": -3.83, "asymmetry": 0.0, "isotope": "133Cs", "quadrupole_coupling_size_MHz": 0.318, "highest_NQR_line_MHz": 0.068}, "Cs2": {"Vzz_1e21_V_per_m2": 2.01, "asymmetry": 0.0, "isotope": "133Cs", "quadrupole_coupling_size_MHz": 0.167, "highest_NQR_line_MHz": 0.036}, "Pb": {"Vzz_1e21_V_per_m2": -1.64, "asymmetry": 0.0}, "Mg": {"Vzz_1e21_V_per_m2": -0.006, "asymmetry": 0.0, "Vzz_axis": "along c", "isotope": "25Mg", "quadrupole_coupling_size_MHz": 0.028, "highest_NQR_line_MHz": 0.008}, "F1": {"Vzz_1e21_V_per_m2": 5.13, "asymmetry": 0.01}, "F2": {"Vzz_1e21_V_per_m2": 4.12, "asymmetry": 0.02}}}, "structure": {"cell": {"a": 6.476, "c": 7.934}, "sites": [["Cs", "1a", 0, 0, 0], ["Cs", "2d", "1/3", "2/3", 0.3345], ["Pb", "2d", "1/3", "2/3", 0.8095], ["Mg", "1b", 0, 0, 0.5], ["F", "3e", 0.5, 0, 0], ["F", "6i", 0.1467, 0.8533, 0.6467]], "relaxed_in": "r²SCAN", "starting_structure": "a calculated one from the Alexandria database"}, "ground_state": {"method": "r²SCAN", "program": "dft", "energy_above_hull_meV_per_atom": 3, "magnetic_order": "none"}, "run_times": {"this_property": ["r²SCAN single point with electric field gradients (15 atoms, 144 k-points): 26 s on 4 vCPUs (Intel Xeon)."]}}